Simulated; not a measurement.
{"formula": "NdNiB5O10", "space_group": "P2_1/c", "property": "magnetic ground state among collinear orders", "method": {"name": "r²SCAN+U (U = 2.4 eV on Ni)", "program": "our DFT code", "known_error": "On oxides and halides with a U in our tests, it told rightly whether a magnet has a net moment or is an antiferromagnet in 158 of 184, missed measured ordered moments by 0.3 μB on average, and gave an order to 10 of 11 that really have none. Its competing phases and elements may have used any of our builds. Put on one zero, their energies agreed within 0.13 meV per atom in nine of ten, but about one magnetic run in fifty ended in another state."}, "notes": ["The moments are spins alone, and a site's is that within a sphere whose radius is about 0.4 of its atom's shortest bond.", "A label such as O9 counts that element's sites, in the structure's order.", "Nd is calculated as trivalent, with its 4f electrons held in the core, so their moment and levels are left out. Its PAW file is pslibrary's, regenerated with an added f projector that was set by agreement with VASP.", "In our tests on oxides of divalent Mn or Ni, the gap in r²SCAN with a U was mostly too narrow, by up to 1.8 eV."], "caution": "Some of these results are doubtful; see the notes after them.", "values": {"magnetic_order_without_4f_moments": "ferromagnetic", "kind_of_order_is_decided_in_this_method": false, "net_moment_without_4f_moments_μB_per_formula_unit": 2.0, "magnetisation_without_4f_moments_T": 0.15, "site_moments_without_4f_moments_μB": {"Ni": 1.73, "O9": 0.05}, "list_of_orders": [{"order": "spins opposed in none of the Ni–Ni pairs at 3.21 Å, all at 5.06 Å and all at 7.05 Å", "energy_meV_per_magnetic_atom": 0.0}, {"order": "spins opposed in none of the Ni–Ni pairs at 3.21 Å, half at 5.06 Å and half at 7.05 Å", "energy_meV_per_magnetic_atom": 0.0}, {"order": "spins opposed in none of the Ni–Ni pairs at 3.21 Å, all at 5.06 Å and none at 7.05 Å", "energy_meV_per_magnetic_atom": 0.0}, {"order": "spins opposed in none of the Ni–Ni pairs at 3.21 Å, none at 5.06 Å and all at 7.05 Å", "energy_meV_per_magnetic_atom": 0.0}, {"order": "parallel spins", "energy_meV_per_magnetic_atom": 0}, {"order": "spins opposed in all of the Ni–Ni pairs at 3.21 Å, all at 5.06 Å and all at 7.05 Å", "energy_meV_per_magnetic_atom": 0.2}]}, "structure": {"cell": {"a": 8.628, "b": 7.585, "c": 12.453, "beta": 130.37}, "sites": [["Nd", "4e", 0.0552, 0.181, 0.2352], ["Ni", "4e", 0.4748, 0.5882, 0.8723], ["B", "4e", 0.0907, 0.6752, 0.6078], ["B", "4e", 0.157, 0.5982, 1.0001], ["B", "4e", 0.2753, 0.0344, 0.0548], ["B", "4e", 0.348, 0.5785, 0.2603], ["B", "4e", 0.4819, 0.1871, 0.913], ["O", "4e", 0.0291, 0.7241, 0.987], ["O", "4e", 0.0912, 0.1074, 0.9183], ["O", "4e", 0.1195, 0.5493, 0.8822], ["O", "4e", 0.2014, 0.7108, 0.2335], ["O", "4e", 0.2333, 0.5264, 0.6481], ["O", "4e", 0.3183, 0.5364, 0.1306], ["O", "4e", 0.3202, 0.0879, 0.8055], ["O", "4e", 0.3252, 0.624, 0.5098], ["O", "4e", 0.4286, 0.1515, 0.4308], ["O", "4e", 0.4494, 0.1534, 0.1339]], "relaxed_in": "r²SCAN+U (U = 2.4 eV on Ni)", "starting_structure": "a measured one from the Crystallography Open Database"}, "ground_state": {"method": "r²SCAN+U", "program": "our DFT code", "energy_above_hull_meV_per_atom": 0}, "notes_on_the_results": {"notes": ["By their coarse meshes of k-points, the list's energies can be several meV off.", "The magnetic order is undecided, since the lowest states are too close to rank with confidence. One of them has opposed spins and no net moment, and the values are for another.", "This is the lowest state found from 13 collinear starts. The list's distances and energies, per Ni, are from rougher runs with fewer k-points, on the structure relaxed from parallel spins. With the full k-points, and relaxed only where that promised a gain, the best other state lies within 0.1 meV per Ni of it. In the rougher runs, an opposed order at +0.2 meV per Ni has a gap in r²SCAN+U that is 0.11 eV wider than parallel spins'. The list leaves out further states, from +0.1 up."]}}